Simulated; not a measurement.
{"material": "amorphous Ge₄₄As₂₆Se₂₀Te₁₀", "family": "selector and phase-change alloys", "design": {"base": "Ge", "second": "Te", "second_percent": 10, "third": "Se", "third_percent": 20, "fourth": "As", "fourth_percent": 26}, "nominal_atomic_percent": {"As": 26.0, "Ge": 44.0, "Se": 20.0, "Te": 10.0}, "method": "One cell of this glass, which learned potentials quenched from the melt and DFT then relaxed. One cell's values scatter about the glass's. The melts were cooled under a load, which was chosen to bring six trial glasses near their measured densities. So fast a quench leaves more disorder than a real glass has, and the composition may really crystallise or unmix. VASP then calculated the cells in r²SCAN+rVV10 at one k-point, without spin. A cell counts as relaxed if no force is over 0.15 eV/Å. A learned potential proposes how the ions follow a strain or a field, and directions in which it slides are pinned. That can leave one cell's modulus a fifth too high. The moduli are Voigt's averages, an upper bound. Neighbours are counted within 0.4 Å of the sum of their covalent radii but not across four-membered rings, and their means are over the atoms. The mean bond length averages each kind of bond's median. The formation energy is from the elements' crystals and molecules, whose runs had their own cutoff and k-meshes, with no correction. The electrons' responses are plain r²SCAN's. The spectrum is of independent electrons on a finer mesh, with the empty bands raised by HSE06's shift. Tauc's line is fitted where α is 100,000 to 400,000 per cm. The index is at 1550 nm, from that spectrum alone. The index leaves out the defects' absorption, below the Tauc gap or under 0.25 eV in r²SCAN. A nearly gapless cell's index can be a fifth from the others'.", "check_against_measurements": {"summary": "Against measurements on chalcogenide films and glasses, this method's mean error, and its root-mean-square error in a change, were: density 3% low and 4% (32 cases, and 1 with no value); Young's modulus 14% low and 20% (32 cases); index 7% high and 11% (18 cases); dielectric constant κ 4% high and 24% (8 cases, and 2 with no value); Tauc gap 22% low and 29% (27 cases). Over amorphous materials of all sorts, they were 1% high and 2% for 50 bond lengths, and 1% high and 13% for 53 coordination numbers. Between like materials the Tauc gap did no better than predicting no change. There were too few cases to judge dielectric constant κ. No formation energy or thermal conductivity was compared.", "properties": {"density": {"bar": "met", "least_change_taken_as_resolved": "10%"}, "Young's modulus": {"bar": "missed, with an error in a change of 20%, against a bar of 13% and 44% for predicting no change", "least_change_taken_as_resolved": "22%"}, "refractive index": {"bar": "missed, with an error in a change of 11%, against a bar of 3.5% and 22% for predicting no change", "least_change_taken_as_resolved": "13%"}, "mean bond length": {"bar": "missed, with an error in a change of 2.7% among films, against a bar of 2% and 22% for predicting no change", "least_change_taken_as_resolved": "4%"}, "mean coordination number": {"bar": "missed, with an error in a change of 13% (15% among films), against a bar of 10% and 69% for predicting no change", "least_change_taken_as_resolved": "17%"}}, "failed": {"Tauc gap, between like materials": "an error in a change of 29%, against a bar of 9% and 24% for predicting no change"}}, "atoms_in_the_cell": {"As": 26, "Ge": 44, "Se": 20, "Te": 10}, "density_g_per_cm3": 4.981, "youngs_modulus_gpa": 36.508, "mean_coordination": 3.12, "mean_bond_length_angstrom": 2.491, "formation_energy_ev_per_atom": 0.018, "bulk_modulus_gpa": 25.253, "shear_modulus_gpa": 14.498, "failures": [], "structure_from_the_learned_potential": {"cubic_cell_side_angstrom": 13.918, "positions_angstrom": {"As": [[3.453, 8.553, 2.365], [4.504, 6.418, 1.75], [11.616, 4.23, 12.692], [1.63, 3.474, 1.729], [9.186, 9.912, 2.326], [0.935, 6.821, 13.421], [10.842, 1.968, 13.28], [9.387, 1.89, 11.349], [7.27, 0.753, 0.459], [0.111, 7.202, 3.168], [1.873, 11.393, 10.098], [13.185, 13.662, 11.095], [4.625, 9.372, 0.319], [10.673, 4.666, 3.992], [0.99, 3.65, 11.911], [5.804, 11.504, 0.706], [9.957, 7.483, 13.711], [9.626, 7.645, 6.837], [2.373, 4.252, 5.236], [1.896, 1.691, 8.987], [2.554, 9.77, 13.037], [7.56, 8.011, 13.799], [2.924, 3.525, 13.44], [11.536, 9.786, 1.716], [8.68, 12.177, 3.088], [2.013, 4.102, 9.649]], "Ge": [[6.343, 9.431, 7.84], [9.11, 5.447, 5.715], [6.351, 11.424, 3.08], [11.493, 7.521, 3.062], [6.974, 2.975, 4.65], [9.08, 11.595, 5.405], [9.001, 2.387, 0.947], [9.289, 2.688, 3.38], [7.961, 10.388, 0.243], [0.111, 12.683, 8.903], [1.217, 1.278, 11.3], [4.553, 7.69, 7.825], [7.634, 0.133, 11.926], [5.826, 2.852, 0.157], [13.317, 9.835, 6.24], [12.791, 10.465, 8.665], [0.661, 6.03, 5.305], [13.899, 8.58, 9.956], [4.8, 11.285, 7.395], [4.101, 12.251, 9.545], [6.943, 9.641, 10.188], [10.786, 8.431, 11.603], [3.218, 5.979, 13.568], [4.189, 0.864, 9.248], [3.211, 8.358, 5.746], [11.365, 1.132, 10.16], [1.262, 8.818, 1.045], [1.692, 11.969, 12.51], [11.42, 13.853, 1.747], [9.333, 10.175, 10.645], [1.665, 13.704, 2.393], [9.399, 5.366, 12.689], [0.244, 5.486, 1.395], [3.441, 4.535, 2.983], [11.138, 2.46, 7.339], [12.282, 3.35, 5.304], [8.027, 9.375, 6.032], [5.723, 13.144, 6.108], [4.507, 6.553, 11.471], [0.581, 2.815, 4.148], [12.339, 11.752, 2.839], [6.776, 7.526, 11.526], [4.4, 4.537, 10.052], [13.225, 12.487, 13.381]], "Se": [[11.573, 8.169, 5.531], [3.392, 8.03, 9.965], [11.913, 4.698, 1.112], [10.927, 1.05, 3.949], [5.132, 2.782, 2.704], [10.861, 0.197, 8.025], [7.067, 5.447, 4.512], [10.365, 10.871, 8.652], [12.384, 3.124, 9.31], [1.157, 7.669, 6.929], [2.793, 10.708, 6.318], [0.966, 0.565, 4.653], [0.765, 11.392, 2.795], [13.037, 5.071, 6.808], [4.951, 13.132, 3.868], [13.68, 0.719, 0.98], [8.177, 5.756, 10.669], [7.925, 4.561, 0.54], [8.053, 13.403, 6.568], [5.601, 11.345, 11.225]], "Te": [[5.421, 5.232, 7.763], [11.698, 12.003, 5.454], [11.778, 6.848, 9.856], [12.943, 9.696, 12.26], [8.743, 3.53, 7.476], [4.828, 1.535, 6.789], [9.445, 11.967, 12.61], [6.185, 9.033, 4.193], [5.743, 2.388, 10.715], [3.093, 0.212, 12.834]]}}, "structure_relaxed_by_dft": {"cubic_cell_side_angstrom": 13.867, "positions_angstrom": {"As": [[3.585, 8.581, 2.373], [4.422, 6.405, 1.645], [11.52, 4.222, 12.668], [1.483, 3.607, 1.77], [9.215, 9.851, 2.331], [0.703, 7.077, 13.589], [10.782, 1.994, 13.292], [9.295, 1.94, 11.366], [7.155, 0.82, 0.44], [0.04, 7.295, 3.364], [1.812, 11.396, 9.972], [13.104, 13.654, 11.098], [4.704, 9.362, 0.24], [10.724, 4.62, 3.997], [0.844, 3.773, 11.786], [5.802, 11.513, 0.688], [9.95, 7.475, 13.64], [9.461, 7.57, 6.949], [2.46, 4.246, 5.226], [1.789, 1.744, 8.881], [2.621, 9.818, 12.922], [7.53, 8.016, 13.776], [2.71, 3.63, 13.379], [11.573, 9.672, 1.683], [8.721, 12.167, 3.029], [1.895, 4.18, 9.515]], "Ge": [[6.366, 9.481, 7.768], [9.107, 5.419, 5.691], [6.384, 11.399, 3.057], [11.336, 7.575, 3.277], [7.164, 2.789, 4.837], [9.105, 11.599, 5.36], [8.929, 2.393, 1.019], [9.351, 2.616, 3.446], [7.961, 10.385, 0.254], [0.106, 12.85, 8.829], [1.138, 1.382, 11.227], [4.598, 7.759, 7.728], [7.569, 0.17, 11.856], [5.742, 2.962, 0.197], [13.379, 9.562, 6.596], [12.672, 10.605, 8.984], [0.666, 5.957, 5.316], [13.861, 7.948, 9.633], [4.77, 11.295, 7.341], [4.028, 12.26, 9.469], [6.79, 9.643, 10.167], [10.627, 8.324, 11.426], [2.989, 6.103, 13.485], [4.074, 0.911, 9.168], [3.224, 8.341, 5.688], [11.212, 1.084, 10.159], [1.512, 9.054, 1.092], [1.718, 12.003, 12.364], [11.51, 13.711, 1.713], [9.159, 10.114, 10.621], [1.894, 13.439, 2.201], [9.292, 5.339, 12.666], [0.085, 5.637, 1.57], [3.429, 4.531, 2.943], [11.145, 2.309, 7.263], [12.294, 3.167, 5.205], [8.058, 9.373, 5.966], [5.718, 13.153, 6.07], [4.362, 6.618, 11.396], [0.752, 2.674, 4.19], [12.365, 11.608, 2.87], [6.657, 7.542, 11.535], [4.28, 4.581, 9.985], [13.222, 12.362, 13.321]], "Se": [[11.603, 7.862, 5.863], [3.439, 8.213, 9.84], [11.795, 4.663, 1.173], [11.065, 0.969, 3.904], [5.044, 2.767, 2.654], [10.839, 0.081, 8.012], [7.085, 5.296, 4.47], [10.25, 10.737, 8.622], [12.307, 3.029, 9.269], [1.247, 7.476, 7.058], [2.771, 10.706, 6.208], [1.214, 0.4, 4.497], [0.884, 11.037, 2.779], [13.176, 4.774, 6.819], [5.011, 13.157, 3.815], [13.803, 0.581, 0.902], [8.02, 5.745, 10.662], [7.912, 4.627, 0.672], [8.045, 13.407, 6.56], [5.497, 11.407, 11.202]], "Te": [[5.377, 5.257, 7.713], [11.735, 11.782, 5.531], [11.503, 6.648, 9.645], [12.834, 9.745, 11.599], [8.715, 3.371, 7.341], [4.818, 1.608, 6.755], [9.445, 11.947, 12.532], [6.248, 8.966, 4.107], [5.567, 2.427, 10.713], [3.104, 0.323, 12.7]]}}, "run_times": ["melt and quench on a learned NEP in LAMMPS, and an anneal on PET-MAD-S 1.6, 6 runs (100 atoms): 1,473 to 1,589 s each on 4 vCPUs (AMD EPYC).", "r²SCAN+rVV10 relaxation in VASP, 6 runs (100 atoms): 368 to 917 s each on 16 vCPUs (AMD EPYC, Intel Xeon).", "r²SCAN response to a field in VASP, 2 runs (100 atoms): 2,757 to 5,020 s each on 16 vCPUs (AMD EPYC).", "r²SCAN+rVV10 force constants in VASP, 2 runs (100 atoms): 444 to 526 s each on 16 vCPUs (Intel Xeon).", "r²SCAN+rVV10 elastic constants in VASP, 6 runs (100 atoms): 814 to 1,045 s each on 16 vCPUs (AMD EPYC).", "HSE06 levels in VASP, 4 runs (100 atoms): 131 to 190 s each on 16 vCPUs (AMD EPYC, Intel Xeon).", "r²SCAN optical spectrum in VASP, 4 runs (100 atoms): 332 to 520 s each on 16 vCPUs (AMD EPYC, Intel Xeon).", "r²SCAN response to a field in VASP, with no result, 2 runs: 93 to 135 s each on 16 vCPUs (AMD EPYC)."]}